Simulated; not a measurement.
{"formula": "Sr21In8Pb7", "space_group": "Fm-3m", "property": "surface energy and work function", "of": {"face": "(1 1 1)", "terminations": ["Sr, with In at 0.69 Å beneath it as cut", "In, with 3 Sr at 0.61 Å beneath it as cut"]}, "method": {"name": "r²SCAN on a slab", "program": "dft", "known_error": "In our r²SCAN tests on four faces of Fe and Ni, work functions were 0.25 to 1.0 eV too low, and Fe's mean surface energy matched measurement; other magnets' are untested."}, "notes": ["The slab was started in the crystal's magnetic order, and no other was tried at the face.", "The surface stress is rough: in our test on one face of a metal, it went from 0.8 to 1.9 N/m with the mesh and the thickness.", "The cut breaks 12.0 Sr–Sr (3.90 to 4.41 Å), 6.7 Sr–Pb (3.51 to 3.73 Å) and 4.5 Sr–In (3.42 Å) bonds per nm², for the two new faces together.", "The slab's two sides differ, so its energy and stress are their means, and any pair of numbers is in the order of the terminations.", "The slab is bare and stoichiometric. A learned potential (PET-OMat) chose its cut and starting positions, from which r²SCAN relaxed it, with its middle held. A reconstruction may have been missed, and no other thickness was tried.", "The values leave out spin–orbit coupling."], "caution": "The crystal's structure or ground state is in some doubt; see the notes after the results.", "structure": {"cell": {"a": 17.562}, "sites": [["Sr", "4a", 0, 0, 0], ["Sr", "32f", 0.1282, 0.1282, 0.1282], ["Sr", "48i", 0.5, 0.1581, 0.1581], ["In", "32f", 0.3105, 0.3105, 0.3105], ["Pb", "4b", 0.5, 0.5, 0.5], ["Pb", "24e", 0.2124, 0, 0]], "relaxed_in": "r²SCAN", "starting_structure": "a calculated one from the Materials Project", "slab": {"atoms": 72, "thickness_A": 20.3, "surface_cell": {"a": 12.42, "b": 12.42, "gamma": 120.0}}}, "values": {"mean_surface_energy_J_per_m2": 0.54, "work_function_eV": [2.95, 3.18], "mean_tensile_surface_stress_averaged_over_directions_N_per_m": 0.7, "outer_atoms_move_out_from_slab_middle_A": [{"Sr": -0.24}, {"In": 0.13}]}, "ground_state": {"method": "r²SCAN", "program": "dft", "energy_above_hull_meV_per_atom": 6, "magnetic_order": "ferromagnetic"}, "notes_on_the_results": {"notes": ["Another cut of this face gives 0.64 J/m², as the mean of its two sides.", "The remaining notes are on the crystal's structure and ground state.", "DFT often gives a metal weak moments that the real one lacks, so this one's may not be real.", "The ground state's Fermi level lies less than 0.1 eV below a gap of about 0.7 eV, with 2 holes between them for every 36 atoms.", "The moments vanish in a run with spin–orbit coupling, so the magnetic order that is given may exist only without it."]}, "run_times": {"this_property": ["The learned potential PET-OMat, first guess at the structure, which DFT may not use (36 atoms): 10 s on 4 vCPUs (AMD EPYC).", "The learned potential PET-OMat, screening and relaxations of candidate slabs, 4 runs: from 52 s (at most 96 atoms, 1 face) to 2.0 min (at most 122 atoms, 3 faces) on 16 vCPUs, summing to 5.9 min.", "r²SCAN relaxation in a fixed cell, 6 runs (72 atoms, 9 k-points, spin-polarised, cell with vacuum): from 3.2 min (5 steps) to 23 min (7 steps) on 16 vCPUs, summing to 59 min.", "r²SCAN single point, 12 runs (spin-polarised): from 2.7 min (72 atoms, 25 k-points, cell with vacuum) to 15 min (36 atoms, 200 k-points) on 16 vCPUs, summing to 90 min.", "Together these used 41 vCPU-hours.", "These runs were for 6 cuts of its faces together."]}}